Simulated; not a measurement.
{"formula": "Y2Co3Si", "space_group": "R-3m", "property": "electric field gradients and quadrupole couplings", "method": {"name": "r²SCAN", "program": "dft", "known_error": "In our tests on 74 crystals, none a known magnet or with a U, 83 quadrupole couplings lay typically 10% from the measured ones, but small ones can be far off, and in four salts with nearly degenerate d orbitals Fe's Mössbauer splittings were mostly 1.6 to 3 times too large."}, "notes": ["The gradients are for atoms at rest. Vzz is the tensor's principal value of largest size. A coupling is the size of eQVzz/h, for the isotope's tabulated quadrupole moment Q (Stone, IAEA, INDC(NDS)-0833, 2021).", "The gradients are those of the magnetic state, whose order, uneven filling of the orbitals or slight distortion can give a site a gradient or an asymmetry that the structure's symmetry forbids. Where it makes a site's atoms differ, the largest is given. An NQR line leaves out the hyperfine field of that order, which would split it.", "The remaining notes are on the crystal's structure and ground state.", "r²SCAN puts the magnetic metals Cr, Fe and Co too low in energy beside many of their compounds, so one that has been made can seem unstable, most of all where that element is among its competing phases.", "r²SCAN can give a metal moments that are too large, or that the real one lacks, and can choose the wrong order."], "caution": "Some of these results are doubtful; see the notes after them.", "structure": {"cell": {"a": 5.164, "c": 12.172}, "sites": [["Y", "6c", 0, 0, 0.3785], ["Co", "9d", 0.5, 0, 0.5], ["Si", "3a", 0, 0, 0]], "relaxed_in": "r²SCAN", "starting_structure": "a calculated one from the Materials Project"}, "values": {"sites": {"Y": {"Vzz_1e21_V_per_m2": 1.19, "asymmetry": 0.0}, "Co": {"Vzz_1e21_V_per_m2": 3.2, "asymmetry": 0.52, "Vzz_axis": "at 51° to its shortest bond (to Si)", "isotope": "59Co", "quadrupole_coupling_size_MHz": 32.5, "highest_NQR_line_MHz": 6.77}, "Si": {"Vzz_1e21_V_per_m2": 0.63, "asymmetry": 0.0}}}, "ground_state": {"method": "r²SCAN", "program": "dft", "energy_above_hull_meV_per_atom": 119, "magnetic_order": "ferromagnetic", "kind_of_order_is_decided_in_this_method": false}, "notes_on_the_results": {"notes": ["By Löwdin's projections, Co's d orbitals hold 7.83 electrons, and dxy + dx²−y² − (dxz + dyz)/2 − dz² is +0.03, with z along the axis of Vzz. These counts move charge from anions to cations, so they compare only between sites with like neighbours, and to about 0.03 electron. A positive imbalance makes Vzz more positive, but uneven p orbitals, which aren't counted, often outweigh it.", "At Y and Si, a coarser mesh of k-points may change the gradient by up to a quarter, or by 0.04 × 10²¹ V/m² where it is small.", "The remaining notes are on the crystal's structure and ground state.", "Another structure of this formula, one built by analogy with a form of Sc₂Co₃Si, in space group P6_3/mmc, lies 31 meV per atom below the crystal.", "The magnetic order is undecided, since the lowest states are too close to rank with confidence."]}, "run_times": {"this_property": ["r²SCAN single point with electric field gradients, 2 runs (6 atoms, spin-polarised): 17 s (13×13×13 k-mesh) and 27 s (16×16×16 k-mesh) on 16 vCPUs (AMD EPYC).", "r²SCAN single point (6 atoms, 1,024 k-points, spin-polarised): 62 s on 4 vCPUs (Intel Xeon).", "Together these used 16 vCPU-minutes."]}}